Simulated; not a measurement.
{"series": "Binding of L, with a charge of −1, to give Nb(V) with 6 × L, at a net charge of −1", "what_changes": "the ligand L", "about": "These values are gathered from the members' own records, and the series may have further members that aren't given here. A pair of members is compared in the methods that have both. The methods disagree on it if two put it in opposite orders, each by more than any stated margin, and it's otherwise too close to tell if one is within that margin. Signs are counted likewise. A percentage is null where the mean size is within the margin. Agreement between methods doesn't show that they're right.", "quantities": [{"quantity": "log₁₀ K of binding, with 12 outer waters", "methods_and_checks": ["Single points in def2-TZVPD and SMD water, with any CCSD(T) in a local approximation (DLPNO) and near its basis limit, on B3LYP-D4's structures and vibrations of the lowest forms that a learned potential proposed, at 25 °C. Any CCSD(T) has ωB97M-V's outer waters. All methods share their arrangements, which scatter by about 6 kJ/mol a solute, so small differences between members may be chance. Against 553 binding constants that were measured, or follow from measured constants, ωB97M-V's values with 12 outer waters were 2.5 powers of ten off on average (50% of their mean size), with a mean error of +1.8. The other methods' average misses were: PBE0-D3(BJ) 3.3, r²SCAN-D4 2.9, CCSD(T) 2.5 (on 131). Between like-charged cases that differ only in the ion or the ligand, the 2741 changes were off by 67% of their measured mean size, and 92% of the 1754 of a power of ten or more had the right sign. Within one oxidation state, the 2708 changes were off by 67% of their measured mean size, and 92% of the 1736 of a power of ten or more had the right sign. The check of ωB97M-V, whose marks were 2 powers of ten, 50% and 85%, was missed.", {"for": ["chloride, as Cl⁻"], "about": "The local approximation can err more for a metal's oxo ions than for other species. On seven such reactions it was within 0.04 eV of canonical CCSD(T) for four, and off by 1.0, 2.2 and 2.3 powers of ten for the rest, the last being for HMnO₄'s pKa with no outer waters, which it puts at −2.0 against the canonical −4.3 (about 50% off)."}], "members": [{"member": "chloride, as Cl⁻", "note": "[NbCl₅(H₂O)] + Cl⁻ ⇌ [NbCl₆]⁻ + H₂O.", "ωB97M-V": -5.6, "PBE0-D3(BJ)": -6.6, "r²SCAN-D4": -7.9, "CCSD(T)": -4.1}, {"member": "fluoride, as F⁻", "note": "[NbF₅(H₂O)₂] + F⁻ ⇌ [NbF₆(H₂O)]⁻ + H₂O.", "ωB97M-V": 5.2, "PBE0-D3(BJ)": 4.1, "r²SCAN-D4": 4.0}], "agreement": {"margin": 0.5, "all methods": {"on_each_member's_sign": {"agree": 2, "disagree": 0}, "on_each_pair's_order": {"agree": 1, "disagree": 0}}, "PBE0-D3(BJ) against ωB97M-V": {"on_each_member's_sign": {"agree": 2, "disagree": 0}, "on_each_pair's_order": {"agree": 1, "disagree": 0}, "mean_difference": -1.05, "mean_absolute_difference_as_percent_of_the_mean_size": 19.4, "mean_absolute_difference_in_changes_between_members_as_percent_of_their_mean_size": 0.9}, "r²SCAN-D4 against ωB97M-V": {"on_each_member's_sign": {"agree": 2, "disagree": 0}, "on_each_pair's_order": {"agree": 1, "disagree": 0}, "mean_difference": -1.75, "mean_absolute_difference_as_percent_of_the_mean_size": 32.4, "mean_absolute_difference_in_changes_between_members_as_percent_of_their_mean_size": 10.2}}}, {"quantity": "log₁₀ K of binding, with no outer waters", "methods_and_checks": ["Single points in def2-TZVPD and SMD water, with any CCSD(T) in a local approximation (DLPNO) and near its basis limit, on B3LYP-D4's structures and vibrations of the lowest forms that a learned potential proposed, at 25 °C. Each species' form was chosen by ωB97M-V, allowing for outer waters, and so needn't be its lowest without them, or in another method. Against 553 binding constants that were measured, or follow from measured constants, ωB97M-V's values with no outer waters were 9.3 powers of ten off on average (185% of their mean size), with a mean error of +9.3. The other methods' average misses were: PBE0-D3(BJ) 10.0, r²SCAN-D4 10.1, LC-ωPBE-D3(BJ) 10.4, CCSD(T) 9.1 (on 188). Between like-charged cases that differ only in the ion or the ligand, the 2741 changes were off by 121% of their measured mean size, and 93% of the 1754 of a power of ten or more had the right sign. Within one oxidation state, the 2708 changes were off by 120% of their measured mean size, and 93% of the 1736 of a power of ten or more had the right sign. The check of ωB97M-V, whose marks were 2 powers of ten, 50% and 85%, was missed.", "The local approximation can err more for a metal's oxo ions than for other species. On seven such reactions it was within 0.04 eV of canonical CCSD(T) for four, and off by 1.0, 2.2 and 2.3 powers of ten for the rest, the last being for HMnO₄'s pKa with no outer waters, which it puts at −2.0 against the canonical −4.3 (about 50% off)."], "members": [{"member": "chloride, as Cl⁻", "note": "[NbCl₅(H₂O)] + Cl⁻ ⇌ [NbCl₆]⁻ + H₂O.", "ωB97M-V": 10.4, "PBE0-D3(BJ)": 11.5, "r²SCAN-D4": 11.2, "LC-ωPBE-D3(BJ)": 10.9, "CCSD(T)": 11.8}, {"member": "fluoride, as F⁻", "note": "[NbF₅(H₂O)₂] + F⁻ ⇌ [NbF₆]⁻ + 2 H₂O.", "ωB97M-V": 26.6, "PBE0-D3(BJ)": 27.7, "r²SCAN-D4": 27.1, "LC-ωPBE-D3(BJ)": 27.4, "CCSD(T)": 28.2}], "agreement": {"margin": 0.5, "all methods": {"on_each_member's_sign": {"agree": 2, "disagree": 0}, "on_each_pair's_order": {"agree": 1, "disagree": 0}}, "PBE0-D3(BJ) against ωB97M-V": {"on_each_member's_sign": {"agree": 2, "disagree": 0}, "on_each_pair's_order": {"agree": 1, "disagree": 0}, "mean_difference": 1.1, "mean_absolute_difference_as_percent_of_the_mean_size": 5.9, "mean_absolute_difference_in_changes_between_members_as_percent_of_their_mean_size": 0.0}, "r²SCAN-D4 against ωB97M-V": {"on_each_member's_sign": {"agree": 2, "disagree": 0}, "on_each_pair's_order": {"agree": 1, "disagree": 0}, "mean_difference": 0.65, "mean_absolute_difference_as_percent_of_the_mean_size": 3.5, "mean_absolute_difference_in_changes_between_members_as_percent_of_their_mean_size": 1.9}, "LC-ωPBE-D3(BJ) against ωB97M-V": {"on_each_member's_sign": {"agree": 2, "disagree": 0}, "on_each_pair's_order": {"agree": 1, "disagree": 0}, "mean_difference": 0.65, "mean_absolute_difference_as_percent_of_the_mean_size": 3.5, "mean_absolute_difference_in_changes_between_members_as_percent_of_their_mean_size": 1.9}, "CCSD(T) against ωB97M-V": {"on_each_member's_sign": {"agree": 2, "disagree": 0}, "on_each_pair's_order": {"agree": 1, "disagree": 0}, "mean_difference": 1.5, "mean_absolute_difference_as_percent_of_the_mean_size": 8.1, "mean_absolute_difference_in_changes_between_members_as_percent_of_their_mean_size": 1.2}}}, {"quantity": "the product's shortest bond from the centre to that ligand, in Å", "methods_and_checks": ["B3LYP-D4 in C-PCM water, with no outer waters. Each species' form was chosen by ωB97M-V, allowing for outer waters, and so needn't be its lowest without them, or in another method."], "members": [{"member": "chloride, as Cl⁻", "note": "In [NbCl₆]⁻.", "B3LYP-D4": 2.38}, {"member": "fluoride, as F⁻", "note": "In [NbF₆]⁻.", "B3LYP-D4": 1.914}]}]}